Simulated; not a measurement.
{"formula": "C8H7I2NS2", "space_group": "Pna2_1", "property": "orbital make-up of the electronic states", "method": {"name": "r²SCAN+rVV10, with Löwdin's projections of the states", "program": "our DFT code", "known_error": "In our tests on 61 crystals, our DFT code and VASP agreed within 0.05 eV on a centre and 1 point on a share nine times in ten, but another choice of orbitals often changes a share by 10 to 60% of itself, and typically moves a centre by 0.1 eV, or by 0.3 for an early metal's d and 0.7 for a metal's p."}, "notes": ["Our DFT code projects the states on free atoms' orbitals, made orthogonal by Löwdin's method, and our own script averages over energy, so counts and shares are approximate.", "A shell's centre is the mean energy of the middle 80% of its filled states, over all its element's atoms, and its marks are the means around their 10% and 90% points. Its count includes its share of the bonds, so a formally empty shell has one too.", "Energies are from the valence-band top, and states are counted down to −12 eV. A shell may have gaps between its marks, so its centre is a mean and needn't be a level. Weight in a distant band can pull a mark far out, and the centre too.", "The shares of the highest filled and the lowest empty state are means over any states that are degenerate with them. Those within 0.3 eV can differ, since a flatter band nearby can outweigh that state.", "The rest of the states lies in shells that aren't named, such as most elements' outer s, or in no orbital, as between the atoms.", "These states are calculated without spin–orbit coupling, which would split I 5p."], "caution": "Some of these results are doubtful; see the notes after them.", "structure": {"cell": {"a": 12.628, "b": 21.829, "c": 4.214}, "sites": [["C", "4a", 0.0204, 0.132, 0], ["C", "4a", 0.0268, 0.0777, 0.171], ["C", "4a", 0.0947, 0.6431, 0.3256], ["C", "4a", 0.1139, 0.1577, 0.8879], ["C", "4a", 0.1246, 0.0498, 0.2277], ["C", "4a", 0.2118, 0.1294, 0.9428], ["C", "4a", 0.218, 0.0751, 0.1148], ["C", "4a", 0.2335, 0.7146, 0.1639], ["H", "4a", 0.045, 0.9425, 0.7651], ["H", "4a", 0.0553, 0.8463, 0.4547], ["H", "4a", 0.0492, 0.6759, 0.4657], ["H", "4a", 0.0611, 0.6406, 0.0872], ["H", "4a", 0.0903, 0.5981, 0.4335], ["H", "4a", 0.1287, 0.0076, 0.3633], ["H", "4a", 0.2073, 0.5523, 0.6598], ["N", "4a", 0.2049, 0.6622, 0.3095], ["S", "4a", 0.1309, 0.2257, 0.6787], ["S", "4a", 0.1451, 0.7618, 0.9892], ["I", "4a", 0.1076, 0.4622, 0.1302], ["I", "4a", 0.2322, 0.3608, 0.3246]], "relaxed_in": "r²SCAN+rVV10", "starting_structure": "a measured one from the Crystallography Open Database"}, "values": {"filled_shells": {"C 2p": {"electrons_per_atom": 2.8, "centre_eV": -5.73, "lower_mark_eV": -9.9, "upper_mark_eV": -2.0}, "H 1s": {"electrons_per_atom": 0.7, "centre_eV": -6.31, "lower_mark_eV": -9.9, "upper_mark_eV": -4.0}, "N 2p": {"electrons_per_atom": 3.0, "centre_eV": -6.92, "lower_mark_eV": -11.2, "upper_mark_eV": -2.0}, "S 3p": {"electrons_per_atom": 3.9, "centre_eV": -3.64, "lower_mark_eV": -7.5, "upper_mark_eV": -0.9}, "I 5p": {"electrons_per_atom": 5.1, "centre_eV": -1.77, "lower_mark_eV": -4.2, "upper_mark_eV": -0.5}}, "shares_within_0.3_eV_of_the_valence_band_top_percent": {"I 5p": 91, "S 3p": 4, "C 2p": 2, "N 2p": 1, "the rest": 1}, "shares_within_0.3_eV_of_the_conduction_band_bottom_percent": {"I 5p": 71, "S 3p": 18, "C 2p": 3, "H 1s": 1, "the rest": 7}, "shares_of_the_highest_filled_state_percent": {"I 5p": 94, "S 3p": 3, "C 2p": 2, "N 2p": 1, "the rest": 1}, "shares_of_the_lowest_empty_state_percent": {"I 5p": 70, "S 3p": 17, "C 2p": 3, "H 1s": 1, "the rest": 8}}, "ground_state": {"method": "r²SCAN+rVV10", "program": "our DFT code", "energy_above_hull_meV_per_atom": 183, "magnetic_order": "none"}, "notes_on_the_results": {"notes": ["What a shell has below the lowest energy that is counted, as in the 2s bands of N, O and F, is left out, so its count can be short. That limit may run through a band here, so the marks and centres of N 2p may depend on it.", "The remaining notes are on the crystal's structure and ground state.", "In our tests on crystals of molecules, so narrow a gap in r²SCAN+rVV10 was typically 25 to 40% narrower than HSE06's, which may itself be too narrow."]}, "run_times": {"this_property": ["Our DFT code, r²SCAN+rVV10 single point with density of states (80 atoms, 54 k-points, 195-point k-mesh for the density of states): 10 min on 16 vCPUs (Intel Xeon)."]}}